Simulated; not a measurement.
{"formula": "SrTi4N6", "space_group": "Cmcm", "property": "orbital make-up of the electronic states", "method": {"name": "r²SCAN, with Löwdin's projections of the states", "program": "our DFT code", "known_error": "In our tests on 61 crystals, our DFT code and VASP agreed within 0.05 eV on a centre and 1 point on a share nine times in ten, but another choice of orbitals often changes a share by 10 to 60% of itself, and typically moves a centre by 0.1 eV, or by 0.3 for an early metal's d and 0.7 for a metal's p."}, "notes": ["Our DFT code projects the states on free atoms' orbitals, made orthogonal by Löwdin's method, and our own script averages over energy, so counts and shares are approximate.", "A shell's centre is the mean energy of the middle 80% of its filled states, over all its element's atoms, and its marks are the means around their 10% and 90% points. Its count includes its share of the bonds, so a formally empty shell has one too.", "What a shell has below the lowest energy that is counted, as in the 2s bands of N, O and F, is left out, so its count can be short.", "Energies are from the valence-band top, and states are counted down to −12 eV. A shell may have gaps between its marks, so its centre is a mean and needn't be a level. Weight in a distant band can pull a mark far out, and the centre too.", "The shares of the highest filled and the lowest empty state are means over any states that are degenerate with them. Those within 0.3 eV can differ, since a flatter band nearby can outweigh that state.", "The rest of the states lies in shells that aren't named, such as most elements' outer s, or in no orbital, as between the atoms. Most metals' empty p shells aren't projected on, so their neighbours' counts and shares take in part of that weight.", "The empty d shell of Sr is projected on for the shares, and not for the counts.", "The d shell of Sr is wide enough to take in part of the neighbours' states, so its weight in the filled states can be too high."], "values": {"filled_shells": {"Ti 3d": {"electrons_per_atom": 2.2, "centre_eV": -3.09, "lower_mark_eV": -4.6, "upper_mark_eV": -1.3}, "N 2p": {"electrons_per_atom": 4.2, "centre_eV": -2.76, "lower_mark_eV": -4.6, "upper_mark_eV": -0.8}}, "shares_within_0.3_eV_of_the_valence_band_top_percent": {"N 2p": 80, "Ti 3d": 15, "Sr 4d": 2, "the rest": 3}, "shares_within_0.3_eV_of_the_conduction_band_bottom_percent": {"Ti 3d": 64, "N 2p": 31, "Sr 4d": 3, "the rest": 3}, "shares_of_the_highest_filled_state_percent": {"N 2p": 82, "Ti 3d": 14, "Sr 4d": 2, "the rest": 3}, "shares_of_the_lowest_empty_state_percent": {"Ti 3d": 45, "N 2p": 44, "Sr 4d": 8, "the rest": 3}}, "structure": {"cell": {"a": 3.023, "b": 10.049, "c": 15.934}, "sites": [["Sr", "4c", 0, 0.1508, 0.25], ["Ti", "8f", 0, 0.104, 0.6354], ["Ti", "8f", 0, 0.3705, 0.5479], ["N", "4a", 0, 0, 0], ["N", "4c", 0, 0.8481, 0.25], ["N", "8f", 0, 0.262, 0.0815], ["N", "8f", 0, 0.4746, 0.6462]], "relaxed_in": "r²SCAN", "starting_structure": "a calculated one from the Alexandria database"}, "ground_state": {"method": "r²SCAN", "program": "our DFT code", "energy_above_hull_meV_per_atom": 59, "magnetic_order": "none"}, "notes_on_the_results": {"notes": ["The remaining notes are on the crystal's structure and ground state.", "At its size, the gap in r²SCAN is typically 20 to 40% too narrow, by our tests, and can be under half the real one."]}, "run_times": {"this_property": ["Our DFT code, r²SCAN single point with density of states, 2 runs (22 atoms, 300 k-points, 1,444-point k-mesh for the density of states): 59 to 65 s each on 16 vCPUs (AMD EPYC).", "Of these, the runs added for the analysis of the shells (methods run: r²SCAN) used 17 vCPU-minutes.", "Of these, the runs added for the analysis of the band edges (methods run: r²SCAN) used 16 vCPU-minutes.", "A calculation may also rest on runs that weren't added for it."]}}